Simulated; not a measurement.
{"formula": "Mg3Ag2", "space_group": "I4/mmm", "property": "relaxed structure and formation energy", "method": {"name": "r²SCAN", "program": "dft", "known_error": "On alloys and other crystals with few anions or none in our tests, it missed measured formation enthalpies by 0.05 eV per atom and volumes by 1.5% on average. Its competing phases and elements may have used one too. Put on one zero, their energies agreed within 0.13 meV per atom in nine of ten, but about one magnetic run in fifty ended in another state."}, "notes": ["A learned potential took the relaxation's first steps, and DFT finished it. No distortion of lower symmetry was looked for, except any that an order of spins or orbitals brings, so the crystal may be unstable against one.", "The hull is built from a list of measured and predicted phases of these elements, in the same method. Most of those were relaxed by a learned potential and then loosely by DFT, which in a few left the potential's cell as it was.", "In our tests the cohesive energies of 22 transition metals missed by 0.4 eV per atom on average, and a compound carries its elements' errors in proportion.", "The states at the Fermi level are averaged over about 0.1 eV.", "A label such as Mg1 counts that element's sites, in the structure's order.", "The formation energy is relative to hcp Mg and fcc Ag."], "values": {"formation_energy_eV_per_atom": -0.175, "energy_above_hull_meV_per_atom": 6, "cohesive_energy_eV_per_atom": 2.35, "band_gap_eV": 0.0, "states_at_fermi_level_per_eV_per_atom": 0.26, "unenhanced_sommerfeld_coefficient_mJ_per_K2_per_mol_of_atoms": 0.62, "density_g_per_cm3": 5.09, "volume_Å3_per_atom": 18.83, "magnetic_order": "none", "dimensions_of_bonding": 3, "is_polar": false, "nearest_neighbours_Å": {"Mg–Ag": 2.83}, "neighbours": {"Mg1": "8 Ag at 2.88 Å and 6 Mg (2 at 3.17 and 4 at 3.36 Å)", "Mg2": "4 Ag at 2.83 Å and 9 Mg (4 at 3.11, 1 at 3.17 and 4 at 3.36 Å)", "Ag": "8 Mg (4 at 2.83 and 4 at 2.88 Å) and 5 Ag (1 at 3.27 and 4 at 3.36 Å)"}, "lowest_mixture_of_other_formulas": [{"formula": "Mg2Ag", "space_group": "Fd-3m", "share_of_atoms": 0.6, "formation_energy_eV_per_atom": -0.16, "structure_is_from": "Alexandria"}, {"formula": "MgAg", "space_group": "Pm-3m", "share_of_atoms": 0.4, "formation_energy_eV_per_atom": -0.211, "structure_is_from": "the Materials Project"}], "energy_above_that_mixture_meV_per_atom": 6}, "structure": {"cell": {"a": 3.358, "c": 16.7}, "sites": [["Mg", "2a", 0, 0, 0], ["Mg", "4e", 0, 0, 0.19], ["Ag", "4e", 0, 0, 0.4022]], "relaxed_in": "r²SCAN", "before_relaxation": {"source": "a calculated one from the Alexandria database", "space_group": "I4/mmm", "cell": {"a": 3.364, "c": 17.037}, "sites": [["Mg", "2a", 0, 0, 0], ["Mg", "4e", 0, 0, 0.1902], ["Ag", "4e", 0, 0, 0.4027]]}}, "notes_on_the_results": {"notes": ["Another structure of this formula, one built by analogy in space group R-3, lies 84 meV per atom above the crystal.", "The relaxed crystal is itself among the listed phases, one from Alexandria.", "No lower state came from starting with parallel spins."]}, "run_times": {"relaxation_and_ground_state": ["The learned potential PET-MAD, first guess at the structure, which DFT may not use (5 atoms): 12 s on 4 vCPUs (AMD EPYC).", "r²SCAN single point, 5 runs (5 atoms): from 7 s (100 k-points, spin-polarised) to 11 s (512 k-points, spin-polarised, light settings) on 4 vCPUs (AMD EPYC), summing to 45 s.", "r²SCAN relaxation (5 atoms, 512 k-points, 4 steps): 8 s on 4 vCPUs (AMD EPYC).", "r²SCAN relaxation (5 atoms, 1,125 k-points, 8 steps): 9 s on 16 vCPUs (AMD EPYC).", "r²SCAN single point with band energies (5 atoms, 576 k-points, bands at 218 k-points): 16 s on 4 vCPUs (AMD EPYC).", "Together these used 7.8 vCPU-minutes."]}}